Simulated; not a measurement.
{"formula": "La2PdSn8", "space_group": "P4/mmm", "property": "optical response and colour of a metal", "method": {"name": "r²SCAN", "program": "dft", "known_error": "In our tests on 21 metals, its reflectance near 633 nm missed the measured one by 4 percentage points in the median, but by 19 to 28 in copper, TiN and AuAl₂, and in an earlier test by 38 in VN."}, "notes": ["The spectrum is that of independent particles, without local fields or spin–orbit coupling. The free electrons' damping isn't calculated, but taken as 0.1 eV. The transitions between bands are smeared by 0.1 eV, and their lifetimes, which would smooth peaks and dips, are left out.", "A reflectance is a flat surface's at normal incidence, and the colour is that of its mirror reflection in daylight. They and ε are means over polarisations. The film is free-standing and has that mean ε, and the sunlight is AM1.5G. The sphere is far smaller than the wavelength, and a value for a range is a mean over photon energy.", "r²SCAN misplaces the f levels of La, so the transitions from or to them are unreliable.", "The lowest plasmon is taken as the first energy at which ε₁ rises through zero with an ε₂ under 2, or under 5 if that zero is sharp. The strongest peak of energy loss can lie far higher. Over 8 eV ε₁ often grazes zero, so the plasmon can be many eV wide, and another zero could have counted. Its energy hasn't been tested against measurement.", "The remaining notes are on the crystal's structure and ground state.", "r²SCAN puts grey tin, the reference for Sn, about 0.1 eV per atom too far below white tin, the metal (against the real difference in Mehl et al., arXiv:2010.07168). So a metal's formation energy can be about 0.1 eV too high for each Sn atom, as our fit to measured intermetallics also finds, with a wide scatter. That changes its energy above the hull only where elemental Sn is a competing phase."], "structure": {"cell": {"a": 4.804, "c": 12.599}, "sites": [["La", "2g", 0, 0, 0.3144], ["Pd", "1a", 0, 0, 0], ["Sn", "2e", 0, 0.5, 0.5], ["Sn", "2h", 0.5, 0.5, 0.306], ["Sn", "4i", 0, 0.5, 0.1215]], "relaxed_in": "r²SCAN", "starting_structure": "a calculated one from the Alexandria database"}, "values": {"unscreened_plasma_energy_of_free_electrons_eV": 4.71, "least_unscreened_plasma_energy_over_polarisations_eV": 4.05, "polarisation_of_plasmon_and_onset": "across c", "lowest_plasmon_eV": 13.42, "interband_onset_eV": null, "reflectance_percent": {"450 nm": 63, "550 nm": 71, "633 nm": 71, "650 nm": 73}, "permittivity_at_633_nm": {"ε1": -16, "ε2": 22}, "interband_ε2": {"0.5 eV": 114, "0.75 eV": 83, "1 eV": 77, "1.25 eV": 53, "1.5 eV": 34, "2 eV": 22, "3 eV": 14, "5 eV": 6.0}, "plasmonic_quality_−ε1/ε2_at_633_nm": 0.73, "colour_CIELAB": {"L*": 87, "a*": -1, "b*": 5, "C*": 5}, "sunlight_absorbed_by_an_opaque_piece_percent": 26, "daylight_through_a_10_nm_film_percent": 19, "width_of_hyperbolic_range_eV": 0.0, "absorption_of_a_small_sphere_in_water_um2_per_um3": {"400 to 700 nm": 13, "700 to 1350 nm": 2.5}, "mean_interband_ε2_from_800_to_2500_nm": 69}, "ground_state": {"method": "r²SCAN", "program": "dft", "energy_above_hull_meV_per_atom": 98, "magnetic_order": "none"}, "notes_on_the_results": {"notes": ["The free electrons' plasma energy is 4.71 eV (5.0 across c and 4.0 along c). The plasmon is given for light polarised across c, where the crystal conducts best. With the transitions between bands, the lowest plasmon lies at 13.42 eV, where that polarisation's ε₁ rises through zero and ε₂, with the free electrons' part, is 0.37.", "For light polarised across c, the ε₂ of the transitions between bands is already over 1 at 0.3 eV, the lowest energy that is looked at, so no onset is given. A clear window, in which it stays under 1 just above the plasmon, is looked for only where the plasmon lies under 5 eV.", "The absorption of a small sphere of it in water has no strong, clear peak between 0.5 and 5 eV, but rises to 87 μm² per μm³ by 5 eV. The sphere's plasmon needs ε₁ near −3.5 and a small ε₂.", "From 0.71 eV to 0.91 eV, ε₁ is negative for one polarisation and positive for another. But to count as hyperbolic it has to be larger in size than ε₂ in both, and no such range is 0.05 eV wide. Within that stretch it comes nearest at 0.84 eV, where ε is −41 + 76i across c and 4.6 + 95i along c."]}, "run_times": {"this_property": ["r²SCAN single point with independent-particle optics (11 atoms, 196 k-points, 98-point k-mesh for the optics, 186 bands, k·p interpolation between the k-points): 1.9 min on 4 vCPUs (AMD EPYC)."]}}